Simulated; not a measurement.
{"material": "amorphous Si₇₀Al₁₈Y₁₂ oxide", "family": "silicate, aluminate and oxynitride glasses", "design": {"Al": 18, "Mg": 0, "Sr": 0, "La": 0, "Y": 12, "Sc": 0, "Ta": 0, "Ti": 0, "nitrogen": 0}, "nominal_atomic_percent": {"Si": 24.56, "Al": 6.32, "Y": 4.21, "O": 64.91}, "method": "A learned potential (a NEP fitted to r²SCAN) cooled 16 melts of about 399 atoms from 3924 K at 7 K/ps in LAMMPS. Anions were kept from pairing in the melts, and any percentage of N in the name is of the anions. The densities and neighbours are the potential's, at 300 K, over the 16 that stayed amorphous. The mean coordination counts the anions around a cation, which lie within 2.4 Å of Al, 2.1 Å of Si and 3 Å of Y. The neighbours are counted in the same way. The rest are means over small cells, which the potential quenched faster. r²SCAN in the DFT code relaxed the atoms without spin, in a cell whose volume the potential had set, and HSE06 was run on the result. A gap lies between a cell's highest filled and lowest empty levels at Γ, so tail and defect states count. The formation energy is from the elements' crystals and O₂ and N₂ molecules, with no correction. The quench is many orders of magnitude faster than any real melt's, and the glass has no hydrogen or pores, so a deposited film may be denser or lighter. This composition may crystallise or unmix when it is really melted.", "check_against_measurements": {"summary": "This method's density was compared with 56 measurements on bulk silicate, aluminate and oxynitride glasses, of which 23 were new after the potential's last refit. It was 4% low on average and 11% low at worst, in the only glass with Ta, and a change between two glasses was off by 3.7% (root mean square). Only one glass had Ti, and every one with nitrogen also had Mg, Sr, Sc, Y or La. The number density is the same quantity over the known mean mass, so it has the same errors. No deposited film was compared, and nor was any gap, formation energy or coordination number.", "properties": {"density": {"bar": "met", "least_change_taken_as_resolved": "8%"}, "number density": {"bar": "met", "least_change_taken_as_resolved": "8%"}}}, "density_g_per_cm3": {"mean": 2.618, "standard_error": 0.01}, "atoms_per_nm3": {"mean": 69.365, "standard_error": 0.261}, "mean_coordination": {"mean": 4.305, "standard_error": 0.008}, "formation_energy_ev_per_atom": {"mean": -3.044, "standard_error": 0.009}, "r2scan_gap_ev": {"mean": 4.897, "standard_error": 0.218}, "hse06_gap_ev": {"mean": 6.007, "standard_error": 0.218}, "each_glass_density_g_per_cm3": [2.645, 2.683, 2.627, 2.654, 2.673, 2.54, 2.622, 2.58, 2.636, 2.62, 2.596, 2.609, 2.618, 2.579, 2.562, 2.651], "neighbours": {"Al": {"O": {"number": 4.136, "distance_angstrom": 1.786}}, "Si": {"O": {"number": 4.0, "distance_angstrom": 1.628}}, "Y": {"O": {"number": 6.335, "distance_angstrom": 2.385}}}, "small_cells": {"asked": 6, "relaxed": 6, "with_hse06": 6, "whose_relaxation_ended_early": 0, "with_crystalline_order": 0}, "run_times": ["a learned potential's quench at 7 K/ps in LAMMPS, 4 melts to a run, 4 runs (399 atoms): 3,795 to 3,845 s each on 4 vCPUs (AMD EPYC).", "a learned potential's quench of 6 small cells in LAMMPS (80 atoms): 238 s on 4 vCPUs (AMD EPYC).", "r²SCAN relaxation, 6 runs (77 to 82 atoms): 35 to 85 s each on 16 vCPUs (AMD EPYC, Intel Xeon).", "r²SCAN single point, 6 runs (77 to 82 atoms): 7 to 32 s each on 16 vCPUs (AMD EPYC, Intel Xeon).", "HSE06 single point, 6 runs (77 to 82 atoms): 24 to 56 s each on 16 vCPUs (AMD EPYC)."]}